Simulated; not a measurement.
{"formula": "In8SbAs7", "space_group": "F-43m", "property": "effective masses", "method": {"name": "HSE06 with spin–orbit coupling and without phonons, as the bare bands' conductivity masses, averaged over each edge's carriers at 300 K", "program": "dft"}, "notes": ["The calculated cell is nearly 8 copies of a smaller one. That folds the bands, so the next band can be the same one, brought from another wavevector."], "caution": "Some of these results are doubtful; see the notes after them.", "structure": {"cell": {"a": 12.278}, "sites": [["In", "16e", 0.1295, 0.1295, 0.1295], ["In", "16e", 0.6247, 0.6247, 0.6247], ["Sb", "4a", 0, 0, 0], ["As", "4b", 0.5, 0.5, 0.5], ["As", "24g", 0.5005, 0.25, 0.25]], "relaxed_in": "r²SCAN+rVV10", "starting_structure": "an ordered model of a disordered alloy, made by putting other elements into a structure from the Materials Project or the Crystallography Open Database and relaxing it with the learned potential PET-OMat"}, "values": {"electron_mass_mₑ": 0.02, "electron_density_of_states_mass_mₑ": 0.014, "effective_density_of_conduction_states_at_300_K_per_cm3": 4.1e+16, "hole_mass_mₑ": 0.44, "hole_density_of_states_mass_mₑ": 0.59, "effective_density_of_valence_states_at_300_K_per_cm3": 1.1e+19}, "ground_state": {"method": "r²SCAN+rVV10", "program": "dft", "energy_above_hull_meV_per_atom": 12, "magnetic_order": "none"}, "notes_on_the_results": {"notes": ["Electrons at 300 K, from the DFT code's levels in HSE06, with spin–orbit coupling. The sums are on a k-mesh of 1,048,576 points, which is filled where there are carriers. HSE06's levels were found at 47 distinct points, and give a gap of 0.08 eV.", "Over all their valleys, the conductivity mass is 0.020 mₑ in all directions. The density-of-states mass is 0.014 mₑ, and so the complexity factor is 0.6, which is that mass over the conductivity mass's harmonic mean in all three directions, both unrounded, to the power 3/2. Among the calculated states within 0.1 eV of the edge, the next band lies at least 1.02 eV higher at the same wavevector.", "By our limits, HSE06 was made self-consistent on a thinned k-mesh here. In our tests such a mesh left light masses up to 7% off where the direct gap was under 0.8 eV.", "The least direct gap is only 0.08 eV. Light masses often go nearly as that gap, and then share HSE06's error in it. Their mean at 300 K can be well above the mass at the edge itself.", "Holes at 300 K, from the DFT code's levels in HSE06, with spin–orbit coupling. The sums are on a k-mesh of 389,344 points, which is filled where there are carriers. HSE06's levels were found at 780 distinct points, and give a gap of 0.08 eV.", "Over all their valleys, the conductivity mass is 0.44 mₑ in all directions. The density-of-states mass is 0.59 mₑ, and so the complexity factor is 1.5, which is that mass over the conductivity mass's harmonic mean in all three directions, both unrounded, to the power 3/2. Somewhere among the calculated states within 0.1 eV of the edge, the band meets the next.", "The remaining notes are on the crystal's structure and ground state.", "The ground state's bands, in r²SCAN+rVV10, touch or overlap only slightly, and that functional can close a real gap."], "on_the_method": {"known_error": "We have no test on so narrow a gap, and in our tests on 15 crystals without moments and with gaps over 1 eV, HSE06's electron masses were typically 10% from the measured ones, while holes' are less sure."}}, "run_times": {"this_property": ["HSE06 single point with band energies, 4 runs (16 atoms, 3×3×3 k-mesh): from 34 s to 54 s (both of those: bands at 2 k-points) on 16 vCPUs (AMD EPYC), summing to 3.0 min.", "r²SCAN single point with band energies, 2 runs (16 atoms, 16 k-points, bands at 22 k-points): 36 to 37 s each on 4 vCPUs (AMD EPYC).", "HSE06+SOC single point with band energies, 118 runs (16 atoms, 16 k-points): from 2.6 min (bands at 2 k-points) to 24 min (bands at 8 k-points) on 32 vCPUs (AMD EPYC), summing to 29 h.", "Together these used 938 vCPU-hours."]}}